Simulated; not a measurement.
{"formula": "Cu2CdGeS4", "space_group": "Pmn2_1", "property": "piezoelectric response", "method": {"name": "r²SCAN, from the Berry phases and stresses of strained cells, the Born charges and the vibrations at Γ, at 0 K", "program": "dft", "known_error": "In our tests of r²SCAN on three crystals like wurtzite, d₃₃ was 2 to 20% from the measured one, and a soft crystal's coefficients, or those whose electrons' and atoms' parts largely cancel, can be much further off."}, "notes": ["The coefficients are the independent ones of one domain, in Voigt's notation, with x along a and y in the plane of a and b. e is for a held strain, and d for a free crystal.", "The remaining notes are on the crystal's structure and ground state.", "r²SCAN puts Cu's and Ag's filled d levels too high, so such a compound's gap is typically 0.6 to 1.1 eV too narrow, and can close."], "structure": {"cell": {"a": 7.698, "b": 6.536, "c": 6.294}, "sites": [["Cu", "4b", 0.2492, 0.172, 0], ["Cd", "2a", 0, 0.3423, 0.4983], ["Ge", "2a", 0, 0.6776, 0.9958], ["S", "2a", 0, 0.3451, 0.9027], ["S", "2a", 0, 0.7047, 0.3523], ["S", "4b", 0.2304, 0.8449, 0.8629]], "relaxed_in": "r²SCAN", "starting_structure": "a measured one from the Crystallography Open Database"}, "values": {"largest_longitudinal_e_C_per_m2": 0.3, "largest_longitudinal_d_pC_per_N": 3.4, "largest_shear_d_pC_per_N": 5.5, "size_of_hydrostatic_d_pC_per_N": 0.6, "largest_longitudinal_g_mV_m_per_N": 35.4, "largest_thickness_coupling_k2_percent": 0.6, "largest_shear_thickness_coupling_k2_percent": 1.2, "largest_clamped_film_e31f_C_per_m2": 0.3, "largest_harvesting_figure_GPa": 0.9, "e_C_per_m2": {"e15": -0.14, "e24": -0.1, "e31": -0.17, "e32": -0.2, "e33": 0.3}, "d_pC_per_N": {"d15": -5.5, "d24": -4.0, "d31": -1.7, "d32": -2.3, "d33": 3.4}, "elastic_constants_GPa": {"C11": 120, "C12": 60.0, "C13": 49.8, "C22": 112, "C23": 46.9, "C33": 144, "C44": 24.8, "C55": 25.7, "C66": 27.2}}, "ground_state": {"method": "r²SCAN", "program": "dft", "energy_above_hull_meV_per_atom": 0, "magnetic_order": "none"}, "notes_on_the_results": {"notes": ["The longitudinal e is largest in size along c, at +0.30 C/m². Of that, −0.59 comes from the electrons with the atoms held, and +0.89 from the atoms' shifts.", "A plate's most nearly longitudinal thickness vibration has a coupling k² of up to 0.6%, with the plate's normal along c. Along it, the static permittivity with the cell held is 10.7, and the stiffness against stretching is 144 GPa. A shear thickness vibration's k² is up to 1.2%, with the normal along (x, y, z) = (0.00, 0.55, 0.83).", "In a film that its substrate holds in the plane, the transverse coefficient e₃₁,f, which is the charge on its faces for a stretch in the plane, is up to 0.30 C/m² in size, with the film's normal along c. The harvesting figure e₃₁,f²/ε is up to 0.9 GPa, with the normal along c, where the film's relative permittivity is 10.8.", "In size, the largest longitudinal d is 3.4 pC/N, along c. The largest voltage coefficient g of a plate with electrodes on its faces, which is d over the free crystal's permittivity, both along its normal, is 35.4 mV m/N, along c. The largest shear coefficient of any cut is 5.5 pC/N in size, with the field along a, and the shear in a plane that contains the field. The hydrostatic coefficient, which is the polarisation that an equal pressure on all sides gives, is 0.6 pC/N in size. For a field along the polar axis, in whichever sense gives the larger result, the least of the three principal strain coefficients is −2.3 pC/N."]}, "run_times": {"this_property": ["r²SCAN DFPT Γ-point phonons, permittivity and Born charges with their ground state (16 atoms, 72 k-points, 1,440-point k-mesh for the field's response in a reduced basis): 12 min on 16 vCPUs (AMD EPYC).", "r²SCAN single point with Berry-phase polarisation, 7 runs (16 atoms, 294 k-points): 54 s to 3.2 min each on 16 vCPUs, summing to 13 min.", "Together these used 6.6 vCPU-hours."]}}